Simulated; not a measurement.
{"formula": "Y3TaO7", "space_group": "P-1", "property": "refractive index and optical absorption", "method": {"name": "r²SCAN by independent particles, moved to HSE06's gap, without excitons, local fields, phonons or spin–orbit coupling", "program": "dft", "known_error": "In our tests on 54 crystals with direct gaps over 1.2 eV, it missed the refractive index measured below the gap by 3% on average, while Abbe numbers were about a quarter too high, and absorption near the edge was often only half the measured."}, "notes": ["The onsets share the error of HSE06's gap. In our tests on 35 oxides of early transition metals to which it gave over 4 eV, HSE06's gap was always wider than the measured one, mostly an edge of absorption, by 1.0 eV on average.", "The remaining notes are on the crystal's structure and ground state.", "In a wide-gap oxide of Ti, V, Nb, Ta, Mo or W, the gap in r²SCAN is typically 0 to 15% below the measured edge of absorption, by our tests."], "caution": "Some of these results are doubtful; see the notes after them.", "values": {"refractive_index_at_long_wavelengths": 1.99, "electronic_permittivity": 3.95, "refractive_index_at_589_nm": 2.02, "refractive_index_at_589_nm_by_polarisation": {"at 38° from c": 2.0, "at 48° from a": 2.01, "at 30° from b": 2.05}, "birefringence_at_long_wavelengths": 0.047, "birefringence_at_589_nm": 0.051, "abbe_number": 40, "onset_of_direct_absorption_at_1_per_μm_eV": 5.57, "onset_above_band_gap_eV": 0.33, "onset_of_direct_absorption_at_10_per_μm_eV": 5.89, "direct_absorption_at_589_nm_per_μm": 0, "efficiency_of_an_ideal_solar_cell_0.5_μm_thick_by_direct_absorption_percent": 0.0}, "structure": {"cell": {"a": 6.335, "b": 6.447, "c": 7.539, "alpha": 73.19, "beta": 89.79, "gamma": 82.39}, "sites": [["Y", "2i", 0.2633, 0.4634, 0.3838], ["Y", "2i", 0.2643, 0.4576, 0.8904], ["Y", "2i", 0.4555, 0.9927, 0.75], ["Ta", "1a", 0, 0, 0], ["Ta", "1b", 0, 0, 0.5], ["O", "2i", 0.0751, 0.6689, 0.1045], ["O", "2i", 0.079, 0.6768, 0.5542], ["O", "2i", 0.0863, 0.9599, 0.7607], ["O", "2i", 0.2906, 0.068, 0.0174], ["O", "2i", 0.2911, 0.0704, 0.4492], ["O", "2i", 0.443, 0.3474, 0.6647], ["O", "2i", 0.4602, 0.3612, 0.1595]], "relaxed_in": "r²SCAN", "starting_structure": "a guess, made by putting other elements into another crystal's structure, and relaxing or resizing it with learned potentials"}, "ground_state": {"method": "r²SCAN", "program": "dft", "energy_above_hull_meV_per_atom": 0, "magnetic_order": "none"}, "notes_on_the_results": {"notes": ["Every transition is moved up by 1.10 eV, which makes the least direct gap 5.26 eV, as in HSE06. The band gap in HSE06 is 5.23 eV, and without phonons nothing is absorbed between the two.", "The transition across r²SCAN's least direct gap, at Γ, is forbidden or nearly so: its Kane energy 2|p|²/m is under 0.01 eV. The first transition at that point whose mean Kane energy is 1 eV or more lies 0.93 eV higher.", "Direct absorption that is under 1 per μm, but can still matter in a thick piece, begins at the least direct gap of 5.26 eV.", "Some polarisation reaches 1 per μm at 5.48 eV, and at 5.69 eV all of them do, a spread of 0.21 eV. The first polarisation lies at 14° from c and the last at 12° from a, 85° apart.", "Up to 12 eV, the mean ε₂, smoothed, has peaks of 4.0 at 6.8 eV and 5.7 at 10.2 eV.", "Spin–orbit coupling, which is left out, narrows the least direct gap by 0.07 eV, and may move the onsets by as much."]}, "run_times": {"this_property": ["HSE06 single point with band energies (22 atoms, 18 k-points, bands at 7 k-points): 25 s on 16 vCPUs (AMD EPYC).", "r²SCAN single point with independent-particle optics, 2 runs (22 atoms, 72 k-points): 18 s (1 k-point for the optics, 78 empty bands) and 5.1 min (104 empty bands) on 16 vCPUs (AMD EPYC).", "Together these used 94 vCPU-minutes."]}}